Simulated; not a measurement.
{"series": "A free film of monoclinic (P2₁/c) HfO2 with (001) faces, 6 layers of cations thick, at its crystal's own lattice, with n × (O replaced by 2 F) on each face of the cell", "what_changes": "the number n", "about": "These values are gathered from the members' own records, and the series may have further members that aren't given here. A pair of members is compared in the methods that have both. The methods disagree on it if two put it in opposite orders, each by more than any stated margin, and it's otherwise too close to tell if one is within that margin. Signs are counted likewise. A percentage is null where the mean size is within the margin. Agreement between methods doesn't show that they're right.", "quantities": [{"quantity": "the mean surface energy of its two faces, against free HF and H2O at 0 K, in J/m²", "methods_and_checks": ["Single points, in VASP unless another code is named, on r²SCAN+rVV10 structures that the learned potential PET-MAD searched, at 0 K with static nuclei. One-shot HSE06 is HSE06's energy and levels on r²SCAN+rVV10's orbitals, without self-consistency. It hasn't been checked against measurements. A search with twice the effort, from another seed, found a lower form, by over 0.02 J/m², in 3 of 34 films with an ending or moved ions that keep their phase. The largest gain was 0.09 J/m², or 8% of their mean surface energy. The records give the forms so found, but a film with no such start may have missed as much."], "members": [{"member": "n = 1", "r²SCAN+rVV10": 0.183, "r²SCAN": -0.012, "PBEsol": 0.06, "LDA": 0.102, "one-shot HSE06": -0.015, "HSE06": -0.017}, {"member": "n = 2", "r²SCAN+rVV10": -0.94, "r²SCAN": -1.092, "PBEsol": -0.896, "LDA": -1.016, "one-shot HSE06": -0.96, "HSE06": -0.963}], "agreement": {"margin": 0.02, "all methods": {"on_each_member's_sign": {"agree": 1, "disagree": 0, "too_close_to_tell": 1}, "on_each_pair's_order": {"agree": 1, "disagree": 0}}, "r²SCAN against r²SCAN+rVV10": {"on_each_member's_sign": {"agree": 1, "disagree": 0, "too_close_to_tell": 1}, "on_each_pair's_order": {"agree": 1, "disagree": 0}, "mean_difference": -0.174, "mean_absolute_difference_as_percent_of_the_mean_size": 30.9, "mean_absolute_difference_in_changes_between_members_as_percent_of_their_mean_size": 3.8}, "PBEsol against r²SCAN+rVV10": {"on_each_member's_sign": {"agree": 2, "disagree": 0}, "on_each_pair's_order": {"agree": 1, "disagree": 0}, "mean_difference": -0.0395, "mean_absolute_difference_as_percent_of_the_mean_size": 14.9, "mean_absolute_difference_in_changes_between_members_as_percent_of_their_mean_size": 14.9}, "LDA against r²SCAN+rVV10": {"on_each_member's_sign": {"agree": 2, "disagree": 0}, "on_each_pair's_order": {"agree": 1, "disagree": 0}, "mean_difference": -0.0785, "mean_absolute_difference_as_percent_of_the_mean_size": 14.0, "mean_absolute_difference_in_changes_between_members_as_percent_of_their_mean_size": 0.4}, "one-shot HSE06 against r²SCAN+rVV10": {"on_each_member's_sign": {"agree": 1, "disagree": 0, "too_close_to_tell": 1}, "on_each_pair's_order": {"agree": 1, "disagree": 0}, "mean_difference": -0.109, "mean_absolute_difference_as_percent_of_the_mean_size": 19.4, "mean_absolute_difference_in_changes_between_members_as_percent_of_their_mean_size": 15.9}, "HSE06 against r²SCAN+rVV10": {"on_each_member's_sign": {"agree": 1, "disagree": 0, "too_close_to_tell": 1}, "on_each_pair's_order": {"agree": 1, "disagree": 0}, "mean_difference": -0.112, "mean_absolute_difference_as_percent_of_the_mean_size": 19.9, "mean_absolute_difference_in_changes_between_members_as_percent_of_their_mean_size": 15.8}}}, {"quantity": "the film's energy over the compound's usual crystal, against free HF and H2O at 0 K, in meV per cation", "methods_and_checks": ["Single points, in VASP unless another code is named, on r²SCAN+rVV10 structures that the learned potential PET-MAD searched, at 0 K with static nuclei. One-shot HSE06 is HSE06's energy and levels on r²SCAN+rVV10's orbitals, without self-consistency. It hasn't been checked against measurements. A search with twice the effort, from another seed, found a lower form, by over 0.02 J/m², in 3 of 34 films with an ending or moved ions that keep their phase. The largest gain was 0.09 J/m², or 8% of their mean surface energy. The records give the forms so found, but a film with no such start may have missed as much."], "members": [{"member": "n = 1", "r²SCAN+rVV10": 50.3, "r²SCAN": -3.2, "PBEsol": 16.5, "LDA": 27.9, "one-shot HSE06": -4.1, "HSE06": -4.8}, {"member": "n = 2", "r²SCAN+rVV10": -257.8, "r²SCAN": -299.6, "PBEsol": -245.6, "LDA": -278.6, "one-shot HSE06": -263.1, "HSE06": -264.2}], "agreement": {"margin": 3.0, "all methods": {"on_each_member's_sign": {"agree": 1, "disagree": 1}, "on_each_pair's_order": {"agree": 1, "disagree": 0}}, "r²SCAN against r²SCAN+rVV10": {"on_each_member's_sign": {"agree": 1, "disagree": 1}, "on_each_pair's_order": {"agree": 1, "disagree": 0}, "mean_difference": -47.7, "mean_absolute_difference_as_percent_of_the_mean_size": 30.9, "mean_absolute_difference_in_changes_between_members_as_percent_of_their_mean_size": 3.8}, "PBEsol against r²SCAN+rVV10": {"on_each_member's_sign": {"agree": 2, "disagree": 0}, "on_each_pair's_order": {"agree": 1, "disagree": 0}, "mean_difference": -10.8, "mean_absolute_difference_as_percent_of_the_mean_size": 14.9, "mean_absolute_difference_in_changes_between_members_as_percent_of_their_mean_size": 14.9}, "LDA against r²SCAN+rVV10": {"on_each_member's_sign": {"agree": 2, "disagree": 0}, "on_each_pair's_order": {"agree": 1, "disagree": 0}, "mean_difference": -21.6, "mean_absolute_difference_as_percent_of_the_mean_size": 14.0, "mean_absolute_difference_in_changes_between_members_as_percent_of_their_mean_size": 0.5}, "one-shot HSE06 against r²SCAN+rVV10": {"on_each_member's_sign": {"agree": 1, "disagree": 1}, "on_each_pair's_order": {"agree": 1, "disagree": 0}, "mean_difference": -29.9, "mean_absolute_difference_as_percent_of_the_mean_size": 19.4, "mean_absolute_difference_in_changes_between_members_as_percent_of_their_mean_size": 15.9}, "HSE06 against r²SCAN+rVV10": {"on_each_member's_sign": {"agree": 1, "disagree": 1}, "on_each_pair's_order": {"agree": 1, "disagree": 0}, "mean_difference": -30.7, "mean_absolute_difference_as_percent_of_the_mean_size": 20.0, "mean_absolute_difference_in_changes_between_members_as_percent_of_their_mean_size": 15.8}}}, {"quantity": "the film's gap, in eV", "methods_and_checks": ["Single points, in VASP unless another code is named, on r²SCAN+rVV10 structures that the learned potential PET-MAD searched, at 0 K with static nuclei. One-shot HSE06 is HSE06's energy and levels on r²SCAN+rVV10's orbitals, without self-consistency. The crystals' ionisation energies in HSE06, one-shot or self-consistent, against 9 from photoemission on oxides and GaN: 7% off on average (our mark is 10%), and 3 are too large in size; the changes between them are 71% off (mark 50%), and 24 of 27 go the right way. This missed our marks. A search with twice the effort, from another seed, found a lower form, by over 0.02 J/m², in 3 of 34 films with an ending or moved ions that keep their phase. The largest gain was 0.09 J/m², or 8% of their mean surface energy. The records give the forms so found, but a film with no such start may have missed as much. One-shot gaps are wider than self-consistent ones by 10% in TiO2, 32% in CeO2, and within 5% of them in our other compounds that had both."], "members": [{"member": "n = 1", "r²SCAN+rVV10": 4.5, "one-shot HSE06": 5.72, "HSE06": 5.61}, {"member": "n = 2", "r²SCAN+rVV10": 4.69, "one-shot HSE06": 5.9, "HSE06": 5.81}], "agreement": {"margin": 0.05, "all methods": {"on_each_member's_sign": {"agree": 2, "disagree": 0}, "on_each_pair's_order": {"agree": 1, "disagree": 0}}, "one-shot HSE06 against r²SCAN+rVV10": {"on_each_member's_sign": {"agree": 2, "disagree": 0}, "on_each_pair's_order": {"agree": 1, "disagree": 0}, "mean_difference": 1.21, "mean_absolute_difference_as_percent_of_the_mean_size": 26.4, "mean_absolute_difference_in_changes_between_members_as_percent_of_their_mean_size": 5.3}, "HSE06 against r²SCAN+rVV10": {"on_each_member's_sign": {"agree": 2, "disagree": 0}, "on_each_pair's_order": {"agree": 1, "disagree": 0}, "mean_difference": 1.11, "mean_absolute_difference_as_percent_of_the_mean_size": 24.3, "mean_absolute_difference_in_changes_between_members_as_percent_of_their_mean_size": 5.3}}}, {"quantity": "the crystal's ionisation energy through the film's faces, as their mean, in eV", "methods_and_checks": ["Single points, in VASP unless another code is named, on r²SCAN+rVV10 structures that the learned potential PET-MAD searched, at 0 K with static nuclei. One-shot HSE06 is HSE06's energy and levels on r²SCAN+rVV10's orbitals, without self-consistency. The crystals' ionisation energies in HSE06, one-shot or self-consistent, against 9 from photoemission on oxides and GaN: 7% off on average (our mark is 10%), and 3 are too large in size; the changes between them are 71% off (mark 50%), and 24 of 27 go the right way. This missed our marks. A search with twice the effort, from another seed, found a lower form, by over 0.02 J/m², in 3 of 34 films with an ending or moved ions that keep their phase. The largest gain was 0.09 J/m², or 8% of their mean surface energy. The records give the forms so found, but a film with no such start may have missed as much. One-shot gaps are wider than self-consistent ones by 10% in TiO2, 32% in CeO2, and within 5% of them in our other compounds that had both."], "members": [{"member": "n = 1", "r²SCAN+rVV10": 7.69, "one-shot HSE06": 8.42, "HSE06": 8.44}, {"member": "n = 2", "r²SCAN+rVV10": 9.49, "one-shot HSE06": 10.23, "HSE06": 10.34}], "agreement": {"margin": 0.05, "all methods": {"on_each_member's_sign": {"agree": 2, "disagree": 0}, "on_each_pair's_order": {"agree": 1, "disagree": 0}}, "one-shot HSE06 against r²SCAN+rVV10": {"on_each_member's_sign": {"agree": 2, "disagree": 0}, "on_each_pair's_order": {"agree": 1, "disagree": 0}, "mean_difference": 0.735, "mean_absolute_difference_as_percent_of_the_mean_size": 8.6, "mean_absolute_difference_in_changes_between_members_as_percent_of_their_mean_size": 0.6}, "HSE06 against r²SCAN+rVV10": {"on_each_member's_sign": {"agree": 2, "disagree": 0}, "on_each_pair's_order": {"agree": 1, "disagree": 0}, "mean_difference": 0.8, "mean_absolute_difference_as_percent_of_the_mean_size": 9.3, "mean_absolute_difference_in_changes_between_members_as_percent_of_their_mean_size": 5.6}}}, {"quantity": "the energy of the change from the bare film, against free HF and H2O at 0 K, in eV for each (O replaced by 2 F)", "methods_and_checks": ["Single points, in VASP unless another code is named, on r²SCAN+rVV10 structures that the learned potential PET-MAD searched, at 0 K with static nuclei. One-shot HSE06 is HSE06's energy and levels on r²SCAN+rVV10's orbitals, without self-consistency. It hasn't been checked against measurements. A search with twice the effort, from another seed, found a lower form, by over 0.02 J/m², in 3 of 34 films with an ending or moved ions that keep their phase. The largest gain was 0.09 J/m², or 8% of their mean surface energy. The records give the forms so found, but a film with no such start may have missed as much."], "members": [{"member": "n = 1", "r²SCAN+rVV10": -3.044, "r²SCAN": -2.927, "PBEsol": -2.697, "LDA": -3.104, "one-shot HSE06": -2.685, "HSE06": -2.681}, {"member": "n = 2", "r²SCAN+rVV10": -2.446, "r²SCAN": -2.353, "PBEsol": -2.135, "LDA": -2.471, "one-shot HSE06": -2.119, "HSE06": -2.119}], "agreement": {"margin": 0.03, "all methods": {"on_each_member's_sign": {"agree": 2, "disagree": 0}, "on_each_pair's_order": {"agree": 1, "disagree": 0}}, "r²SCAN against r²SCAN+rVV10": {"on_each_member's_sign": {"agree": 2, "disagree": 0}, "on_each_pair's_order": {"agree": 1, "disagree": 0}, "mean_difference": 0.105, "mean_absolute_difference_as_percent_of_the_mean_size": 3.8, "mean_absolute_difference_in_changes_between_members_as_percent_of_their_mean_size": 4.0}, "PBEsol against r²SCAN+rVV10": {"on_each_member's_sign": {"agree": 2, "disagree": 0}, "on_each_pair's_order": {"agree": 1, "disagree": 0}, "mean_difference": 0.329, "mean_absolute_difference_as_percent_of_the_mean_size": 12.0, "mean_absolute_difference_in_changes_between_members_as_percent_of_their_mean_size": 6.0}, "LDA against r²SCAN+rVV10": {"on_each_member's_sign": {"agree": 2, "disagree": 0}, "on_each_pair's_order": {"agree": 1, "disagree": 0}, "mean_difference": -0.0425, "mean_absolute_difference_as_percent_of_the_mean_size": 1.5, "mean_absolute_difference_in_changes_between_members_as_percent_of_their_mean_size": 5.9}, "one-shot HSE06 against r²SCAN+rVV10": {"on_each_member's_sign": {"agree": 2, "disagree": 0}, "on_each_pair's_order": {"agree": 1, "disagree": 0}, "mean_difference": 0.343, "mean_absolute_difference_as_percent_of_the_mean_size": 12.5, "mean_absolute_difference_in_changes_between_members_as_percent_of_their_mean_size": 5.4}, "HSE06 against r²SCAN+rVV10": {"on_each_member's_sign": {"agree": 2, "disagree": 0}, "on_each_pair's_order": {"agree": 1, "disagree": 0}, "mean_difference": 0.345, "mean_absolute_difference_as_percent_of_the_mean_size": 12.6, "mean_absolute_difference_in_changes_between_members_as_percent_of_their_mean_size": 6.0}}}, {"quantity": "the mean surface stress, in N/m", "methods_and_checks": ["Single points, in VASP unless another code is named, on r²SCAN+rVV10 structures that the learned potential PET-MAD searched, at 0 K with static nuclei. One-shot HSE06 is HSE06's energy and levels on r²SCAN+rVV10's orbitals, without self-consistency. It hasn't been checked against measurements. A search with twice the effort, from another seed, found a lower form, by over 0.02 J/m², in 3 of 34 films with an ending or moved ions that keep their phase. The largest gain was 0.09 J/m², or 8% of their mean surface energy. The records give the forms so found, but a film with no such start may have missed as much."], "members": [{"member": "n = 1", "r²SCAN+rVV10": 0.87}, {"member": "n = 2", "r²SCAN+rVV10": -0.49}]}]}